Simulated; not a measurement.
{"material": "amorphous Sc₀.₇B₀.₃O₁.₅ on 4H-SiC", "family": "amorphous insulators on GaN and silicon carbide", "design": {"channel": "4H-SiC", "host": "Sc", "guest": "B", "share": 0.3, "nitrogen": 0}, "what": "one cell of amorphous Sc₀.₇B₀.₃O₁.₅", "formula": "Sc32B14O69", "method": "Quenched from the melt with the learned potential PET-MAD, which also gave the vibrations, and relaxed with its cell in r²SCAN (our DFT code). The gap with vibrations is from one snapshot, so its difference from the gap at rest is noisy. A gap is at Γ. It passes over one filled level for every 20 anions, and up to as many empty ones that are spread over fewer than ten atoms. The optical permittivity is from r²SCAN in VASP.", "check_against_measurements": {"summary": "Barriers for holes were compared with 18 photoemission values from three groups, mostly of simple oxides on GaN. A change of insulator within one group's values was 0.63 eV off, against 1.03 eV for predicting no change, but among the metal oxides alone it was hardly better than predicting no change. Barriers for electrons failed the same check (1.6 eV off, no better than no change), and oxynitrides, the interface's own dipole and the other properties are unchecked.", "properties": {"barrier for holes": {"bar": "missed, with an error in a change of 0.63 eV, where 0.5 was allowed and predicting no change gives 1.03", "least_change_taken_as_resolved": "0.65 eV"}}, "failed": {"barrier for electrons": "an error in a change of 1.63 eV, against a bar of 0.50 and 1.60 for predicting no change"}}, "known_limit": "Against 12 measured cases on GaN and SiC, ten of this method's conduction edges were within about 0.8 eV, as often high as low. MgO's was about 3 eV too low, and that of an oxide of Al and Ti 1.5 eV too high. So a change in the barrier for electrons between insulators was no better than predicting none.", "caveats": ["By our own rule, a cell is partly crystallised if its cations' strongest Bragg peak is over half a perfect crystal's. Glassy ones have 0.15 to 0.4 of it, and some lie between.", "The hybrid's gaps of these glasses can miss those of real films by about 2 eV either way. Silica's is 9.9 eV against a measured 8.9 (Afanas'ev and Stesmans, 2000), and MgO's barriers on GaN are 2.3 eV for holes and 0.1 for electrons, against a measured 1.2 and 2.8 (Supardan and colleagues, 2019)."], "quench_ps": 14.1, "partly_crystallised": false, "density_g_cm3": 3.001, "optical_permittivity_zz": 3.421, "gap_ev": {"r2scan": 4.488, "hse06": 5.752, "dielectric_dependent_pbe0": 6.942, "dielectric_dependent_pbe0_with_vibrations": 6.652}, "cations": {"B": {"anions_around": 3.0, "median_bond_angstrom": 1.374}, "Sc": {"anions_around": 6.062, "median_bond_angstrom": 2.117}}, "largest_force_left_ev_angstrom": 0.061, "structure_from_learned_potential": {"lattice_angstrom": [[11.536, 0.0, 0.0], [0.0, 11.536, 0.0], [0.0, 0.0, 11.536]], "sites_fractional": [["O", 0.6739, 0.2718, 0.6474], ["Sc", 0.9147, 0.0535, 0.6673], ["Sc", 0.6374, 0.4542, 0.608], ["O", 0.2569, 0.4269, 0.1171], ["O", 0.7928, 0.2241, 0.4412], ["O", 0.4971, 0.6904, 0.8124], ["O", 0.7602, 0.6257, 0.994], ["Sc", 0.5855, 0.6404, 0.239], ["O", 0.6056, 0.7335, 0.0652], ["O", 0.1949, 0.1678, 0.1667], ["O", 0.9386, 0.9036, 0.749], ["O", 0.9322, 0.2062, 0.2068], ["O", 0.4354, 0.4139, 0.7865], ["O", 0.7696, 0.8167, 0.5337], ["O", 0.3712, 0.3384, 0.323], ["Sc", 0.1438, 0.0063, 0.4451], ["Sc", 0.9588, 0.1777, 0.3841], ["O", 0.2151, 0.5495, 0.7909], ["O", 0.5739, 0.7689, 0.3511], ["Sc", 0.042, 0.5842, 0.8746], ["Sc", 0.034, 0.0768, 0.1393], ["B", 0.9462, 0.315, 0.159], ["Sc", 0.9056, 0.8537, 0.9225], ["Sc", 0.186, 0.831, 0.9922], ["Sc", 0.9329, 0.5491, 0.6457], ["O", 0.7675, 0.6127, 0.5595], ["B", 0.5499, 0.6752, 0.7095], ["B", 0.5395, 0.8464, 0.4269], ["Sc", 0.56, 0.3589, 0.3284], ["O", 0.0569, 0.4102, 0.6514], ["O", 0.3535, 0.8359, 0.0318], ["O", 0.0066, 0.0826, 0.5301], ["O", 0.1925, 0.8524, 0.3516], ["O", 0.5185, 0.5948, 0.6232], ["O", 0.278, 0.6457, 0.6127], ["B", 0.7002, 0.7312, 0.9914], ["O", 0.6721, 0.3951, 0.03], ["O", 0.181, 0.7158, 0.1515], ["O", 0.0454, 0.1928, 0.9876], ["Sc", 0.8548, 0.5619, 0.3865], ["O", 0.6924, 0.3113, 0.2227], ["B", 0.717, 0.9229, 0.5282], ["O", 0.1869, 0.3016, 0.8432], ["O", 0.4191, 0.6544, 0.1576], ["B", 0.5641, 0.445, 0.0529], ["O", 0.8113, 0.4146, 0.6802], ["O", 0.5018, 0.3807, 0.5207], ["O", 0.1834, 0.481, 0.325], ["Sc", 0.1979, 0.287, 0.0189], ["Sc", 0.3054, 0.0394, 0.1102], ["B", 0.1971, 0.6197, 0.6958], ["B", 0.7265, 0.7203, 0.5912], ["O", 0.5071, 0.5313, 0.3558], ["O", 0.6319, 0.4753, 0.7969], ["O", 0.3952, 0.9646, 0.2362], ["Sc", 0.1094, 0.5426, 0.175], ["O", 0.7399, 0.8233, 0.934], ["Sc", 0.25, 0.1019, 0.8205], ["Sc", 0.2042, 0.309, 0.2717], ["O", 0.7571, 0.0211, 0.578], ["O", 0.2759, 0.4141, 0.5472], ["Sc", 0.4577, 0.7044, 0.9845], ["Sc", 0.2796, 0.3893, 0.7269], ["O", 0.647, 0.7411, 0.677], ["O", 0.3288, 0.6589, 0.3753], ["Sc", 0.0983, 0.8464, 0.7334], ["B", 0.7379, 0.3535, 0.1272], ["O", 0.9533, 0.4211, 0.8789], ["O", 0.2871, 0.1091, 0.4258], ["O", 0.8625, 0.2183, 0.7191], ["O", 0.9355, 0.818, 0.1066], ["O", 0.8547, 0.3718, 0.1071], ["Sc", 0.6419, 0.154, 0.5213], ["O", 0.155, 0.9464, 0.1158], ["B", 0.8006, 0.3407, 0.4154], ["O", 0.0599, 0.7601, 0.8969], ["Sc", 0.4016, 0.5397, 0.5038], ["O", 0.9937, 0.5676, 0.4887], ["O", 0.9551, 0.0175, 0.9702], ["Sc", 0.3716, 0.2651, 0.4937], ["O", 0.3074, 0.1492, 0.9753], ["O", 0.0532, 0.3648, 0.1587], ["O", 0.7546, 0.6065, 0.2496], ["Sc", 0.3595, 0.5102, 0.2457], ["O", 0.8857, 0.6176, 0.7989], ["Sc", 0.7932, 0.4949, 0.8797], ["O", 0.1964, 0.9358, 0.8501], ["O", 0.5225, 0.4513, 0.161], ["Sc", 0.273, 0.778, 0.4904], ["O", 0.9849, 0.6483, 0.269], ["Sc", 0.0581, 0.8152, 0.2358], ["O", 0.3157, 0.2108, 0.6677], ["O", 0.0215, 0.0166, 0.3064], ["O", 0.1048, 0.2683, 0.4072], ["O", 0.3977, 0.0455, 0.7552], ["O", 0.9045, 0.3844, 0.3784], ["Sc", 0.8769, 0.6559, 0.1292], ["B", 0.4021, 0.1221, 0.6703], ["Sc", 0.4343, 0.0392, 0.3874], ["B", 0.0116, 0.1051, 0.9147], ["O", 0.1727, 0.8955, 0.5808], ["B", 0.5233, 0.4628, 0.8432], ["O", 0.5058, 0.4983, 0.9619], ["O", 0.0868, 0.6671, 0.6907], ["Sc", 0.328, 0.7873, 0.228], ["O", 0.5389, 0.1818, 0.3802], ["O", 0.6158, 0.9389, 0.463], ["O", 0.475, 0.1227, 0.5763], ["Sc", 0.0175, 0.3036, 0.7813], ["B", 0.7838, 0.2977, 0.6827], ["O", 0.0415, 0.1142, 0.7987], ["O", 0.0055, 0.5774, 0.0423], ["Sc", 0.1032, 0.4302, 0.4783], ["O", 0.4281, 0.8681, 0.4643], ["O", 0.7134, 0.4191, 0.4371]]}, "structure_after_r2scan": {"lattice_angstrom": [[11.759, -0.235, 0.134], [-0.235, 10.939, -0.203], [0.134, -0.203, 11.597]], "sites_fractional": [["O", 0.6825, 0.2671, 0.6351], ["Sc", 0.8996, 0.0413, 0.6635], ["Sc", 0.647, 0.4547, 0.6061], ["O", 0.2589, 0.429, 0.1235], ["O", 0.7775, 0.2013, 0.4185], ["O", 0.5214, 0.6957, 0.8259], ["O", 0.7855, 0.6527, 0.9902], ["Sc", 0.5892, 0.6528, 0.2363], ["O", 0.608, 0.7201, 0.0664], ["O", 0.2576, 0.1644, 0.1685], ["O", 0.9306, 0.8761, 0.7175], ["O", 0.923, 0.1748, 0.1921], ["O", 0.4311, 0.4229, 0.7882], ["O", 0.7376, 0.8039, 0.5126], ["O", 0.3779, 0.334, 0.3186], ["Sc", 0.1382, 0.0289, 0.4585], ["Sc", 0.9467, 0.1659, 0.3741], ["O", 0.2203, 0.5699, 0.8019], ["O", 0.5439, 0.8104, 0.3117], ["Sc", 0.0459, 0.5776, 0.8691], ["Sc", 0.9895, 0.0132, 0.1253], ["B", 0.9472, 0.2923, 0.1581], ["Sc", 0.8731, 0.8075, 0.8674], ["Sc", 0.1606, 0.7749, 0.0195], ["Sc", 0.9396, 0.5525, 0.6422], ["O", 0.7818, 0.6086, 0.5612], ["B", 0.5774, 0.6858, 0.7251], ["B", 0.5205, 0.8877, 0.3992], ["Sc", 0.5628, 0.3699, 0.3284], ["O", 0.061, 0.4166, 0.6684], ["O", 0.3283, 0.8076, 0.0022], ["O", 0.9852, 0.0822, 0.5276], ["O", 0.1923, 0.8652, 0.3819], ["O", 0.5423, 0.6153, 0.6279], ["O", 0.2985, 0.6782, 0.6358], ["B", 0.7018, 0.7455, 0.9986], ["O", 0.6873, 0.4056, 0.0339], ["O", 0.1942, 0.7088, 0.19], ["O", 0.0683, 0.1391, 0.9972], ["Sc", 0.8578, 0.5501, 0.3801], ["O", 0.6927, 0.3102, 0.2192], ["B", 0.6994, 0.9194, 0.5238], ["O", 0.1739, 0.3078, 0.8539], ["O", 0.4196, 0.6602, 0.1658], ["B", 0.5764, 0.4464, 0.056], ["O", 0.8163, 0.4169, 0.6868], ["O", 0.5081, 0.3963, 0.5208], ["O", 0.1925, 0.4755, 0.3338], ["Sc", 0.2054, 0.2743, 0.0295], ["Sc", 0.2908, 0.0026, 0.0502], ["B", 0.2105, 0.6408, 0.706], ["B", 0.7355, 0.7171, 0.5947], ["O", 0.5102, 0.5481, 0.3595], ["O", 0.6319, 0.4656, 0.7962], ["O", 0.3845, 0.9644, 0.1898], ["Sc", 0.1152, 0.5324, 0.1855], ["O", 0.7253, 0.8478, 0.9439], ["Sc", 0.2382, 0.1037, 0.8131], ["Sc", 0.2046, 0.291, 0.2843], ["O", 0.7428, 0.0132, 0.5878], ["O", 0.2845, 0.4265, 0.5582], ["Sc", 0.4536, 0.6959, 0.9887], ["Sc", 0.275, 0.3961, 0.7375], ["O", 0.6875, 0.7404, 0.7036], ["O", 0.3362, 0.6748, 0.4043], ["Sc", 0.0991, 0.8638, 0.7489], ["B", 0.7472, 0.3539, 0.1282], ["O", 0.9418, 0.4202, 0.8888], ["O", 0.2764, 0.1389, 0.411], ["O", 0.8565, 0.213, 0.7264], ["O", 0.9337, 0.8339, 0.1542], ["O", 0.864, 0.3621, 0.1109], ["Sc", 0.6285, 0.1429, 0.5089], ["O", 0.1407, 0.9253, 0.119], ["B", 0.7894, 0.3224, 0.3911], ["O", 0.0423, 0.7629, 0.8934], ["Sc", 0.4142, 0.5619, 0.5173], ["O", 0.9942, 0.5493, 0.4843], ["O", 0.939, 0.9812, 0.9459], ["Sc", 0.3814, 0.2681, 0.503], ["O", 0.3136, 0.1538, 0.9561], ["O", 0.0582, 0.3391, 0.1603], ["O", 0.7579, 0.6147, 0.2521], ["Sc", 0.3597, 0.5121, 0.2528], ["O", 0.8887, 0.6242, 0.7966], ["Sc", 0.7899, 0.4944, 0.8749], ["O", 0.1918, 0.9432, 0.8803], ["O", 0.5332, 0.4565, 0.1636], ["Sc", 0.2852, 0.8157, 0.5158], ["O", 0.9855, 0.631, 0.2725], ["Sc", 0.0717, 0.8181, 0.2668], ["O", 0.3073, 0.2135, 0.6698], ["O", 0.0266, 0.0084, 0.3117], ["O", 0.0898, 0.2658, 0.4146], ["O", 0.3801, 0.0324, 0.7419], ["O", 0.8919, 0.3658, 0.3488], ["Sc", 0.8863, 0.6627, 0.1377], ["B", 0.3951, 0.1233, 0.6715], ["Sc", 0.3894, 0.1175, 0.2832], ["B", 0.0159, 0.0691, 0.9112], ["O", 0.1781, 0.9343, 0.6048], ["B", 0.5247, 0.4579, 0.8449], ["O", 0.5132, 0.4863, 0.9661], ["O", 0.1, 0.675, 0.687], ["Sc", 0.3464, 0.7977, 0.2631], ["O", 0.5272, 0.1872, 0.3759], ["O", 0.6084, 0.9524, 0.4592], ["O", 0.4772, 0.1444, 0.5907], ["Sc", 0.0119, 0.2967, 0.788], ["B", 0.7853, 0.293, 0.6819], ["O", 0.0371, 0.0975, 0.7943], ["O", 0.0469, 0.601, 0.0416], ["Sc", 0.12, 0.4323, 0.4899], ["O", 0.4123, 0.9139, 0.4296], ["O", 0.7152, 0.4112, 0.4316]]}, "run_times": ["r²SCAN and HSE06 on the channel's crystal in our DFT code (8 atoms): 8 s on 16 vCPUs (Intel Xeon).", "melt, quench and vibrations of the glass with PET-MAD, 6 runs (115 atoms): 2,569 to 2,787 s each on 4 vCPUs (AMD EPYC).", "r²SCAN relaxation of the glass in our DFT code, 6 runs (115 atoms): 345 to 690 s each on 16 vCPUs (Intel Xeon).", "levels of the glass in our DFT code, once with HSE06 and twice with dielectric-dependent PBE0, 6 runs (115 atoms): 360 to 663 s each on 16 vCPUs (Intel Xeon).", "melt and quench of the insulator on the channel with PET-MAD, 10 runs (280 atoms): 1,149 to 1,436 s each on 16 vCPUs (AMD EPYC).", "r²SCAN relaxation of the stack in our DFT code, 10 runs (376 atoms): 237 to 563 s each on 16 vCPUs (Intel Xeon)."]}